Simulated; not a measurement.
{"formula": "ZrRh3B", "space_group": "Pm-3m", "property": "Seebeck coefficient against doping and temperature", "of": {"carriers": "holes"}, "method": {"name": "Boltzmann equation at a constant relaxation time, on HSE06's bands with spin–orbit coupling, as our own script fitted them to its levels and r²SCAN's", "program": "The DFT code and BoltzTraP2 26.3.1", "known_error": "In our tests on five undoped semimetals at 300 K, it had the wrong sign in two, and missed the measured coefficients by 8 to 79 μV/K, while it gave another, Fe₂VAl, a false gap of about 1 eV. In later tests with the DFT code on ScAs and WSi₂, whose bands overlap by over 1 eV, it had the right signs, and missed their small coefficients by up to 7 μV/K. Our only test on a doped crystal whose bands overlap by over 0.1 eV in r²SCAN was Cu₃SbSe₄, which is really a semiconductor, and there it missed measured coefficients by up to 370 μV/K."}, "notes": ["BoltzTraP2 interpolated the bands from 178 k-points that symmetry leaves distinct, and misses further points near the edges by about 1 meV.", "Each mass is that of one parabolic band with as many holes and the same conductivity or Seebeck coefficient. Those are of the holes alone, and count the undoped crystal's own among them.", "While one sign of carrier conducts, the coefficient depends on how the relaxation time changes with energy, and not on its length. The second set of values has scattering in proportion to the density of states, which in doped crystals missed measurements by more, nearly always falling short, and sometimes had the wrong sign. Among undoped semimetals it had the measured sign in CoSi, NbP, NbAs, TaAs and ScAs, but on r²SCAN's bands not in Fe₂VAl.", "Doping only moves the Fermi level in the static crystal's bands, which is crude at 10²¹ per cm³. Phonon drag and polarons are left out, and whether the crystal can be so doped or so heated isn't calculated."], "caution": "Some of these results are doubtful; see the notes after them.", "values": {"net_doping_per_cm3": [1e+18, 1e+19, 1e+20, 1e+21], "seebeck_coefficient_microvolt_per_K": {"300 K": [-11, -11, 5, 49], "600 K": [-12, -9, 29, 89], "900 K": [0, 4, 41, 117]}, "seebeck_coefficient_with_scattering_by_density_of_states_microvolt_per_K": {"300 K": [-2, -1, 21, -33], "600 K": [1, 2, 8, -82], "900 K": [-5, -4, -5, -69]}, "conductivity_over_relaxation_time_1e18_per_ohm_m_s": {"300 K": [17, 17, 15, 65], "600 K": [18, 18, 18, 58], "900 K": [20, 20, 21, 52]}, "undoped_seebeck_coefficient_microvolt_per_K": {"300 K": -11, "600 K": -12, "900 K": 0}, "undoped_seebeck_coefficient_with_scattering_by_density_of_states_microvolt_per_K": {"300 K": -2, "600 K": 1, "900 K": -5}, "undoped_conductivity_over_relaxation_time_1e18_per_ohm_m_s": {"300 K": 17, "600 K": 18, "900 K": 20}, "undoped_carriers_of_each_sign_per_cm3": {"300 K": 7e+19, "600 K": 7.7e+19, "900 K": 9.9e+19}, "fermi_level_below_the_valence_band_top_eV": {"300 K": [0.28, 0.29, 0.39, 0.62], "600 K": [0.28, 0.29, 0.37, 0.6], "900 K": [0.27, 0.28, 0.34, 0.56]}, "conductivity_mass_in_electron_masses": {"300 K": [0.24, 0.24, 0.25, 0.43], "600 K": [0.25, 0.25, 0.27, 0.49], "900 K": [0.29, 0.3, 0.33, 0.55]}, "seebeck_mass_in_electron_masses": {"300 K": [0.21, 0.21, 0.24, 1.7], "600 K": [0.25, 0.26, 0.38, 1.6], "900 K": [0.4, 0.42, 0.55, 1.6]}, "highest_power_factor_over_relaxation_time_1e10_W_per_m_K2_s": {"300 K": 19, "600 K": 46, "900 K": 72}, "doping_at_that_power_factor_per_cm3": {"300 K": 6e+20, "600 K": 1e+21, "900 K": 1e+21}, "seebeck_coefficient_at_that_power_factor_microvolt_per_K": {"300 K": 65, "600 K": 89, "900 K": 117}, "with_a_coefficient_of_at_least_100_microvolt_per_K": {"highest_power_factor_over_relaxation_time_1e10_W_per_m_K2_s": {"600 K": 42}, "doping_at_that_power_factor_per_cm3": {"600 K": 6e+20}, "seebeck_coefficient_at_that_power_factor_microvolt_per_K": {"600 K": 100}}, "overlap_of_these_bands_eV": 0.44}, "structure": {"cell": {"a": 4.11}, "sites": [["Zr", "1a", 0, 0, 0], ["Rh", "3c", 0, 0.5, 0.5], ["B", "1b", 0.5, 0.5, 0.5]], "relaxed_in": "r²SCAN", "starting_structure": "a calculated one from the Materials Project"}, "ground_state": {"method": "r²SCAN", "program": "dft", "energy_above_hull_meV_per_atom": 36, "magnetic_order": "none"}, "notes_on_the_results": {"notes": ["The bands are r²SCAN's, corrected by a fit to HSE06's own levels at 56 k-points. Near the edges the fit misses a point that is left out of it by about 8 meV, on average.", "The bands have an overlap of 0.44 eV, against an overlap of 0.45 eV in r²SCAN with spin–orbit coupling. A narrow gap or an overlap can change much with the method, and these results with it.", "Within 0.3 eV of their top, the valence bands have maxima at R (one valley). Valleys with a barrier of under 15 meV between them count as one.", "If the real crystal has a gap, even HSE06 may leave it too narrow or closed, since the structure was relaxed without one, which can move the bonds that set it.", "The undoped crystal's own electrons and holes change the coefficient by 10 μV/K or more up to 10²⁰ per cm³ at 300 K, up to 10²⁰ at 600 K and up to 10²⁰ at 900 K, and the second set's often at heavier doping and lower temperature too. Those values, of which some even have their sign reversed, hang on the overlap, and on giving electrons and holes the same relaxation time.", "The undoped values hang on the overlap, and the coefficient above all on the assumption that electrons and holes have the same relaxation time. At 600 K the two sets disagree even in its sign, so the bands alone don't settle it.", "The highest power factor is sought among the dopings of 10¹⁷ to 10²¹ per cm³ that give the coefficient the carriers' own sign, and leave the Fermi level within 0.5 eV of the overlap. At 600 and 900 K it is still rising at one of those limits. At 300 and 600 K its coefficient is under 100 μV/K in size, so the carriers' own conduction of heat would leave a poor thermoelectric."]}, "run_times": {"this_property": ["r²SCAN+SOC single point with band energies, 3 runs (5 atoms, 686 k-points): from 13 s (bands at 35 k-points) to 23 s (bands at 10 k-points) on 4 vCPUs (AMD EPYC), summing to 51 s.", "r²SCAN+SOC single point with band energies, 2 runs (5 atoms, 686 k-points): 10 s (bands at 115 k-points) and 11 s (bands at 93 k-points) on 16 vCPUs (AMD EPYC).", "Gaussian-process model of a hybrid's correction to the bands, 4 runs: 2 to 3 s each on 4 vCPUs (AMD EPYC), summing to 9 s.", "HSE06+SOC single point with band energies, 3 runs (5 atoms, 5×5×5 k-mesh, light settings): from 4.2 min (bands at 14 k-points) to 5.5 min (bands at 18 k-points) on 16 vCPUs (AMD EPYC), summing to 15 min.", "BoltzTraP2, band interpolation and Boltzmann transport (5 atoms, 9 bands, 178 irreducible k-points): 32 s on 4 vCPUs (AMD EPYC).", "BoltzTraP2, band interpolation and search for valleys (5 atoms, 9 bands, 178 irreducible k-points): 28 s on 4 vCPUs (AMD EPYC).", "Together these used 4.2 vCPU-hours."]}}